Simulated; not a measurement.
{"formula": "CaB2O2(OH)4", "space_group": "C2/c", "property": "band gap under pressure", "method": {"name": "r²SCAN, from cells of slightly less and more volume with the shape and atoms relaxed, at 0 K", "program": "dft", "known_error": "In our tests of r²SCAN on nine mostly stiff crystals without moments, the gap's dE/d ln V was on average 1.0 eV from the measured one and its dE/dP 7 meV per GPa, though a soft crystal's error per GPa can be many times that."}, "notes": ["The remaining notes are on the crystal's structure and ground state.", "The gap in r²SCAN is typically 20 to 30% too narrow, by our tests."], "structure": {"cell": {"a": 10.02, "b": 9.524, "c": 4.42, "beta": 90.97}, "sites": [["Ca", "4e", 0, 0.2101, 0.25], ["H", "8f", 0.1149, 0.4759, 0.369], ["H", "8f", 0.2025, 0.2801, 0.7262], ["B", "8f", 0.2082, 0.0689, 0.8113], ["O", "8f", 0.1429, 0.2007, 0.7061], ["O", "8f", 0.142, 0.4166, 0.1997], ["O", "8f", 0.1669, 0.049, 0.1238]], "relaxed_in": "r²SCAN", "starting_structure": "a measured one from the Crystallography Open Database"}, "values": {"gap_slope_with_pressure_meV_per_GPa": 88.7, "gap_slope_with_log_volume_eV": -6.55, "least_direct_gap_slope_with_log_volume_eV": -5.84, "hydrostatic_bulk_modulus_GPa": 73.8}, "ground_state": {"method": "r²SCAN", "program": "dft", "energy_above_hull_meV_per_atom": 0, "band_gap_eV": 6.37, "magnetic_order": "none"}, "notes_on_the_results": {"notes": ["With 2% less and more volume (steps of 0.02 in ln V), and the shape and atoms relaxed, the pressure changes by +1.56 and −1.40 GPa, which is a bulk modulus of 73.8 GPa. Each 1% of volume changes a by 0.37%, b by 0.48% and c by 0.14%, and the angles too.", "The r²SCAN gap changes by +134 meV when squeezed and by −128 meV when stretched, so dE/d ln V is −6.55 eV and dE/dP is 88.7 meV per GPa.", "The least direct gap changes by +119 meV when squeezed and by −114 meV when stretched, so its dE/d ln V is −5.84 eV and its dE/dP is 79.1 meV per GPa."]}, "run_times": {"this_property": ["r²SCAN relaxation in a fixed cell, 9 runs (26 atoms, 180 k-points): from 10 s (2 steps) to 28 s (7 steps) on 16 vCPUs (AMD EPYC), summing to 2.4 min.", "r²SCAN single point with band energies, 3 runs (26 atoms, bands at 61 k-points): from 8 s (40 k-points) to 10 s (48 k-points) on 16 vCPUs (AMD EPYC), summing to 27 s.", "Together these used 45 vCPU-minutes."]}}